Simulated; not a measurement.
{"formula": "SnAtCl", "space_group": "Pnma", "property": "electric field gradients and quadrupole couplings", "method": {"name": "r²SCAN+rVV10", "program": "dft", "known_error": "In our tests on 74 crystals, 83 quadrupole couplings of various elements lay typically 10% from the measured ones, and within 25% four times in five, though small ones can be far off."}, "notes": ["The gradients are for atoms at rest. Vzz is the tensor's principal value of largest size. A coupling is the size of eQVzz/h, for the isotope's tabulated quadrupole moment Q (Stone, IAEA, INDC(NDS)-0833, 2021).", "Spin–orbit coupling is left out, which can move the gradients at and beside Sn and At. In our tests it moved some heavy elements' by next to nothing, and Bi's in Bi₂Se₃ by over half.", "We haven't compared a gradient at At with measurement, so the known error doesn't cover it.", "The remaining notes are on the crystal's structure and ground state.", "Nearly all the compounds of At from which the hull is built are copies of like elements' compounds, so a missing competing phase is likelier than usual.", "Spin–orbit coupling, left out unless a result names it, is strong in At. In our r²SCAN tests it raised four astatides' formation energies by 0.2 eV per At atom, lowered KAtF₄'s by as much, and narrowed the astatides' gaps by up to 0.9 eV.", "The gap in r²SCAN+rVV10 is typically 20 to 30% too narrow, by our tests.", "With spin–orbit coupling a gap in r²SCAN+rVV10 is usually too narrow, so it needn't be nearer the real one than the gap without."], "values": {"sites": {"Sn": {"Vzz_1e21_V_per_m2": -7.44, "asymmetry": 0.72}, "At": {"Vzz_1e21_V_per_m2": -71.4, "asymmetry": 0.07}, "Cl": {"Vzz_1e21_V_per_m2": 7.67, "asymmetry": 0.06, "Vzz_axis": "towards a neighbouring Sn", "isotope": "35Cl", "quadrupole_coupling_size_MHz": 15.1, "highest_NQR_line_MHz": 7.58}}}, "structure": {"cell": {"a": 8.631, "b": 4.443, "c": 10.313}, "sites": [["Sn", "4c", 0.1392, 0.25, 0.1469], ["At", "4c", 0.4913, 0.25, 0.8333], ["Cl", "4c", 0.3591, 0.25, 0.4476]], "relaxed_in": "r²SCAN+rVV10", "starting_structure": "a guess, made by putting other elements into another crystal's structure, with its cell estimated from like compounds, by learned potentials and a fit to DFT's volumes"}, "ground_state": {"method": "r²SCAN+rVV10", "program": "dft", "energy_above_hull_meV_per_atom": 0, "magnetic_order": "none"}, "notes_on_the_results": {"notes": ["Among the atoms of Cl, Vzz lies along 2 different directions.", "By Löwdin's projections, Cl's p orbital along the axis of Vzz holds 1.70 electrons, and the two across it 1.86 each on average. These counts move charge from anions to cations, so they compare only between sites with like neighbours, and to about 0.03 electron. In our tests an imbalance of under 0.2 electron followed the gradient poorly."]}, "run_times": {"this_property": ["r²SCAN+rVV10 single point with electric field gradients (12 atoms, 108 k-points): 41 s on 4 vCPUs (Intel Xeon).", "r²SCAN+rVV10 single point (12 atoms, 108 k-points): 51 s on 4 vCPUs (Intel Xeon).", "Together these used 6.1 vCPU-minutes."]}}